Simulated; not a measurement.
{"formula": "Ag2IrF8", "space_group": "C2/m", "property": "lattice thermal conductivity", "of": {"temperature_K": 300}, "method": {"name": "harmonic phonons by finite displacements in r²SCAN+rVV10", "program": "Our DFT code for the forces and phonopy 4.13 for the interpolation, with our own scripts for the force constants and sums", "known_error": "In our tests of r²SCAN, 11 of 136 crystals with a measured structure had an imaginary mode, and in 7 crystals whose lowest mode was at 20i to 73i cm⁻¹, VASP's lay within 9 cm⁻¹ of it."}, "notes": ["The electrons are smeared by 0.15 eV, which weakens any anomaly that comes from the Fermi surface.", "The k-points can move a metal's low modes far: in our tests a denser mesh raised one by half in one metal, and made a large imaginary one real in another.", "The spectrum is that of this magnetic state, and weak moments that the real metal lacks could hide an instability.", "Wavevectors q are in the reciprocal axes of the conventional cell.", "The values leave out spin–orbit coupling.", "The remaining notes are on the crystal's structure and ground state.", "Without a U, r²SCAN+rVV10 can turn an insulating oxide or halide with moments into a metal.", "The magnetic orders were compared without spin–orbit coupling, which is strong on Ir, and can change which is lowest.", "r²SCAN+rVV10 can give a metal moments that are too large, or that the real one lacks, and can choose the wrong order."], "caution": "Some of these results are doubtful; see the notes after them.", "structure": {"cell": {"a": 9.27, "b": 7.58, "c": 4.416, "beta": 83.03}, "sites": [["Ag", "4i", 0.3634, 0, 0.2759], ["Ir", "2a", 0, 0, 0], ["F", "4i", 0.1242, 0, 0.3154], ["F", "4i", 0.3978, 0, 0.7649], ["F", "8j", 0.1213, 0.1795, 0.8133]], "relaxed_in": "r²SCAN+rVV10", "starting_structure": "a calculated one from the Alexandria database"}, "values": {"conductivity_W_per_m_K": null}, "ground_state": {"method": "r²SCAN+rVV10", "program": "our DFT code", "energy_above_hull_meV_per_atom": 42, "magnetic_order": "ferromagnetic", "kind_of_order_is_decided_in_this_method": false}, "notes_on_the_results": {"notes": ["No conductivity was calculated, since the Boltzmann equation needs every phonon to be real.", "There are imaginary modes at 3 of the 6 wavevectors that were calculated. The lowest calculated mode is 65i cm⁻¹ at q = (0, 0, 1/2). It has 99% of its kinetic energy on F. F moves furthest. So in r²SCAN the crystal would distort at 0 K, but that functional can invent such a mode in a magnetic metal. In our test it gave a stable ferromagnet (hcp Co) a mode of about 250i cm⁻¹ in two codes, where PBEsol has a real one at 266 cm⁻¹.", "The remaining notes are on the crystal's structure and ground state.", "The magnetic order is undecided, since the lowest states are too close to rank with confidence.", "Spin–orbit coupling takes the ground state's density of states at the Fermi level from 0.44 to 0.54 per eV per atom."]}, "run_times": {"this_property": ["Our DFT code, r²SCAN+rVV10 single point, 115 runs (spin-polarised): from 23 s (11 atoms, 432 k-points) to 4.0 min (22 atoms, 480 k-points) on 16 vCPUs, summing to 3.3 h.", "phonopy, phonon spectrum and thermal properties from given force constants (11 atoms): 2 s on 4 vCPUs (AMD EPYC).", "phonopy, phonon density of states from given force constants (11 atoms): 1 s on 4 vCPUs (AMD EPYC).", "Together these used 52 vCPU-hours."]}}